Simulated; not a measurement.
{"formula": "C6H8MnN10O2", "space_group": "Aea2", "property": "Bader charges", "method": {"name": "r²SCAN+rVV10, with Bader's analysis of the density", "program": "our DFT code", "known_error": "In our tests on over 100 crystals, our DFT code's and VASP's mean charges of an element differed by 0.01 e in the median, and by about 0.3 e at most, in perchlorates, where our DFT code's match a calculation with all the electrons."}, "notes": ["Sites are numbered by element in the order of the structure's list, and are given only where an element's atoms differ by 0.05 e or more.", "A Bader charge is not an oxidation state: in a salt it's usually smaller, and in an alloy it also counts how the atoms share the space.", "Our own script averages the atoms' charges, and gives any maximum of the density on a bond between two like atoms of a non-metal or metalloid to those atoms.", "The remaining notes are on the crystal's structure and ground state.", "Without a U, the gap in r²SCAN+rVV10 of a compound with moments on an open d shell can be several times too narrow.", "r²SCAN+rVV10 can choose the wrong magnetic order, or give one to a crystal that really has none."], "values": {"mean_charges_e": {"Mn": 1.57, "C": 1.01, "O": -1.27, "N": -0.65, "H": 0.18}, "charges_of_unlike_sites_e": {"C1": -0.03, "C2": 1.51, "C3": 1.56, "N1": -1.36, "N2": -0.8, "N3": -0.24, "N4": -0.71, "N5": -0.15, "H1": 0.09, "H2": 0.05, "H3": 0.06, "H4": 0.51}, "mean_basin_volumes_Å3": {"Mn": 10.3, "C": 6.6, "O": 16.6, "N": 13.0, "H": 4.9}}, "structure": {"cell": {"a": 9.486, "b": 12.083, "c": 8.851}, "sites": [["Mn", "4a", 0, 0, 0.0031], ["C", "8b", 0.0085, 0.1379, 0.4937], ["C", "8b", 0.0331, 0.2488, 0.5613], ["C", "8b", 0.2062, 0.3525, 0.7053], ["O", "8b", 0.0447, 0.1713, 0.0331], ["N", "8b", 0.1482, 0.2561, 0.651], ["N", "8b", 0.1672, 0.4555, 0.6681], ["N", "8b", 0.1575, 0.4592, 0.3218], ["N", "8b", 0.1856, 0.3517, 0.3007], ["N", "8b", 0.2439, 0.0215, 0.7441], ["H", "8b", 0.0526, 0.1397, 0.3794], ["H", "8b", 0.0622, 0.0734, 0.5569], ["H", "8b", 0.1039, 0.3786, -0.014], ["H", "8b", 0.1994, 0.1844, 0.6798]], "relaxed_in": "r²SCAN+rVV10", "starting_structure": "a measured one from the Crystallography Open Database"}, "ground_state": {"method": "r²SCAN+rVV10", "program": "our DFT code", "energy_above_hull_meV_per_atom": 203, "magnetic_order": "antiferromagnetic"}, "notes_on_the_results": {"notes": ["The remaining notes are on the crystal's structure and ground state.", "In rougher runs, whose k-points may differ, another magnetic order has nearly the lowest one's energy, and a gap in r²SCAN+rVV10 that is about 0.3 eV narrower."]}, "run_times": {"this_property": ["Our DFT code, r²SCAN+rVV10 single point with Bader charges (54 atoms, 96 k-points, spin-polarised): 1.9 min on 16 vCPUs (AMD EPYC)."]}}